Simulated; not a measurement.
{"reaction": "NiCl2(NH2Me) → NiCl2 + MeNH2", "what": "Loss of NH2Me from dichloro(methylamine)nickel as a neutral molecule, in the gas", "ligands": {"NH2Me": "methylamine"}, "about": "Each species is calculated as one uncharged molecule in vacuum, in its lowest form found, whatever its form in a real solid, liquid or vapour. Molecules are chosen to fill series, and some have never been made.", "series": ["Loss of NH2Me from MCl2(NH2Me) as a neutral molecule, in the gas", "Loss of L from NiCl2L as a neutral molecule, in the gas"], "method": {"program": "The DFT code, in Gaussian basis sets, with all electrons and scalar relativity (X2C).", "structures": "Shapes, conformers and spins were searched with the learned potential OrbMol-v2. The lowest few of each spin were then relaxed in PBE0-D3(BJ), which also gave the harmonic vibrations. That used x2c-TZVPPall on C and H, and the energies' basis on other atoms.", "energies": "Single points on those structures, each with a search for lower electronic states, in x2c-TZVPPall (quadruple zeta from K on) with added diffuse functions, and with no counterpoise correction. Open shells are unrestricted, and so is a singlet where that lowers it. Each species has the spin that is lowest in ωB97M-V, which is the main method. ωB97M(2) is a double hybrid. Its second-order term can fail badly for a partly filled d shell, above all in the first row.", "CCSD(T)": "On restricted Hartree–Fock orbitals, in x2c-TZVPPall, plus MP2's change on going to x2c-QZVPPall with added diffuse functions. Hf to Hg instead have cc-pwCVTZ-PP and cc-pwCVQZ-PP, with core potentials. The valence is correlated, with any shells just under it, and the rest is frozen. It isn't extrapolated to a complete basis. Where CCSD(T)'s reference wasn't Hartree–Fock's lowest determinant, both runs of MP2 kept that reference, by maximum overlap. ", "thermal_terms": "An ideal gas at 1 bar, of rigid rotors with PBE0-D3(BJ)'s unscaled harmonic vibrations. The entropy of modes under about 100 cm⁻¹ is damped by Grimme's formula. Only one conformer counts, so entropies and free energies of floppy molecules are rough. All the methods share these terms, and the spin–orbit shift.", "charges_and_bond_orders": "Intrinsic charges and spin populations come from the DFT code's own form of intrinsic atomic orbitals, and bond orders are Wiberg–Mayer indices in similar orbitals.", "spin_orbit_coupling": "Only degenerate radicals' first-order lowering is counted, from their PBE0 orbitals, or for a free atom from the DFT code's built-in PBE atom."}, "check_against_measurements": "On 25 measured binding enthalpies of neutral ligands (mostly CO on transition metals, and amines and ethers on group 13), ωB97M-V is off by a mean of 13 kJ/mol (12%), and misses the marks that were set beforehand. Its changes between like molecules are 52% off, and 23 of the 27 clear ones have the right sign. The other methods' mean errors are PBE0-D3(BJ) 14% (a miss), r²SCAN-D4 17% (a miss), ωB97M(2) 27% (a miss), CCSD(T) 9.9% on 18. CCSD(T)'s leaves out 2 cases with a free Cu atom or opposed spins, withheld by a rule made after this check showed that such values can be far off.", "check_of_the_search": "Of 139 random reactions that were searched again, with 2.5 times the effort and other random starts, 0 of 263 species and 2 of 32 saddles came out over 4 kJ/mol lower. The largest fall in a barrier was 41 kJ/mol (13%). The reaction enthalpies moved by a mean of 0.1 kJ/mol (0.04%). That leaves out 1 whose repeat hadn't ended.", "doubts": ["Some of these results are doubtful; see the notes after them."], "products_less_reactants": {"enthalpy_at_298_K_kJ_per_mol": {"ωB97M-V": 130.8, "PBE0-D3(BJ)": 131.5, "r²SCAN-D4": 131.8, "ωB97M(2)": 134.8, "CCSD(T)": 137.7}, "agreement": "The 5 values agree on its sign. They span 7 kJ/mol, or 5% of ωB97M-V's.", "its_parts_kJ_per_mol": {"ωB97M-V electronic energy": 138.7, "spin–orbit shift": -0.2, "PBE0-D3(BJ) zero-point energy": -9.3, "heating to 298 K": 1.6}, "PBE0-D3(BJ)_entropy_at_298_K_J_per_mol_K": 132, "ωB97M-V_Gibbs_energy_at_1_bar_kJ_per_mol": {"298 K": 91, "500 K": 63, "700 K": 36}, "D3(BJ)_dispersion's_part_of_PBE0's_value_kJ_per_mol": 11.5}, "the_broken_bond_in_PBE0-D3(BJ)": {"ligand": "NH2Me", "distances_Å": {"Ni–N": 2.018}, "bond_order": 0.34, "relaxed_force_constant_N_per_m": 136, "ligand's_intrinsic_charge_e": 0.16, "ligand's_Bader_charge_e": 0.18, "electronic_energy_to_part_the_unrelaxed_fragments_kJ_per_mol": 154, "their_relaxation_afterwards_kJ_per_mol": {"the rest": -13, "the ligand": -1}}, "ceilings_on_the_rate": {"method": "A rough ceiling, as no path was searched: the equilibrium constant, times the rate at which the two products would rejoin if every collision of hard spheres 5 Å across did so, and at most kT/h. A barrier to rejoining, a change of spin or the need to line up makes the real rate lower, perhaps by powers of ten. It's the forward rate alone, in the high-pressure limit, so a small molecule at a reactor's pressure can be far slower, and a surface far faster. The rates aren't checked against measurements, and an error of 10 kJ/mol changes one 8-fold at 300 °C. The methods share their entropies, whose error can be tenfold too, and isn't in the spread.", "200 °C": {"log10_of_the_rate_per_s": {"ωB97M-V": 2.5, "PBE0-D3(BJ)": 2.4, "r²SCAN-D4": 2.4, "ωB97M(2)": 2.0, "CCSD(T)": 1.7}, "spread_across_methods_in_powers_of_ten": 0.8, "in_ωB97M-V": {"set_by": "the products' parting", "ΔH_kJ_per_mol": 130, "log10_of_the_prefactor_of_exp(−ΔH/RT)_per_s": 16.8}}, "300 °C": {"log10_of_the_rate_per_s": {"ωB97M-V": 5.0, "PBE0-D3(BJ)": 4.9, "r²SCAN-D4": 4.9, "ωB97M(2)": 4.6, "CCSD(T)": 4.4}, "spread_across_methods_in_powers_of_ten": 0.6, "in_ωB97M-V": {"set_by": "the products' parting", "ΔH_kJ_per_mol": 129, "log10_of_the_prefactor_of_exp(−ΔH/RT)_per_s": 16.7}}, "400 °C": {"log10_of_the_rate_per_s": {"ωB97M-V": 6.7, "PBE0-D3(BJ)": 6.7, "r²SCAN-D4": 6.7, "ωB97M(2)": 6.4, "CCSD(T)": 6.2}, "spread_across_methods_in_powers_of_ten": 0.5, "in_ωB97M-V": {"set_by": "the products' parting", "ΔH_kJ_per_mol": 128, "log10_of_the_prefactor_of_exp(−ΔH/RT)_per_s": 16.6}}}, "species": [{"species": "NiCl2(NH2Me)", "name": "dichloro(methylamine)nickel", "formula": "CH5Cl2NNi", "spin": "triplet", "⟨S²⟩_in_ωB97M-V": 2.006, "spins_tried": ["singlet", "triplet"], "electronic_energies_of_other_low_spins_over_this_one_kJ_per_mol": {"broken-symmetry singlet (a mixture of spins, with ⟨S²⟩ = 0.76 in ωB97M-V)": {"ωB97M-V": 43.4, "PBE0-D3(BJ)": 39.2, "r²SCAN-D4": 39.4, "ωB97M(2)": 21.8}}, "starts_relaxed": {"by the learned potential": 82, "by DFT, until clearly higher": 3}, "in_PBE0-D3(BJ)": {"bonds_to_the_centre": [{"ligand": "Cl", "count": 2, "distances_Å": {"Ni–Cl": 2.126}, "bond_order": 0.56, "relaxed_force_constant_N_per_m": 201, "ligand's_intrinsic_charge_e": -0.65}, {"ligand": "NH2Me", "count": 1, "distances_Å": {"Ni–N": 2.018}, "bond_order": 0.34, "relaxed_force_constant_N_per_m": 136, "ligand's_intrinsic_charge_e": 0.16}], "angles_degrees": {"Cl–Ni–Cl": [159], "Cl–Ni–N": [100, 101]}, "centre's_charge_e": {"intrinsic": 1.14, "Bader": 1.08}, "centre's_intrinsic_spin_population": 1.67, "dipole_moment_D": 5.42, "highest_filled_level_eV": -7.77, "orbital_gap_eV": 4.56, "zero_point_energy_kJ_per_mol": 184.3, "entropy_at_298_K_J_per_mol_K": 392, "strongest_harmonic_infrared_bands_[cm⁻¹,km/mol]": [[448, 101], [632, 43], [1025, 90], [1640, 38], [3594, 24]], "atoms_Å": "Ni 0.000 0.000 0.000; Cl -0.087 -0.136 -2.120; Cl -0.667 -0.061 2.018; C 1.804 2.267 0.186; N 1.836 0.799 0.245; H 1.145 2.636 0.971; H 1.402 2.571 -0.779; H 2.795 2.704 0.316; H 2.199 0.491 1.140; H 2.442 0.433 -0.481"}}, {"species": "NiCl2", "name": "nickel dichloride", "formula": "Cl2Ni", "spin": "triplet", "⟨S²⟩_in_ωB97M-V": 2.007, "spins_tried": ["singlet", "triplet"], "electronic_energies_of_other_low_spins_over_this_one_kJ_per_mol": {"broken-symmetry singlet (a mixture of spins, with ⟨S²⟩ = 1.00 in ωB97M-V)": {"ωB97M-V": 66.2, "PBE0-D3(BJ)": 56.2, "r²SCAN-D4": 55.9, "ωB97M(2)": 49.9}}, "starts_relaxed": {"by the learned potential": 14, "by DFT, until clearly higher": 7}, "in_PBE0-D3(BJ)": {"bonds_to_the_centre": [{"ligand": "Cl", "count": 2, "distances_Å": {"Ni–Cl": 2.054}, "bond_order": 0.73, "relaxed_force_constant_N_per_m": 266, "ligand's_intrinsic_charge_e": -0.55}], "angles_degrees": {"Cl–Ni–Cl": [180]}, "centre's_charge_e": {"intrinsic": 1.11, "Bader": 1.05}, "centre's_intrinsic_spin_population": 1.67, "dipole_moment_D": 0.0, "highest_filled_level_eV": -9.29, "orbital_gap_eV": 4.77, "zero_point_energy_kJ_per_mol": 6.3, "entropy_at_298_K_J_per_mol_K": 284, "strongest_harmonic_infrared_bands_[cm⁻¹,km/mol]": [[526, 133]], "atoms_Å": "Ni 0.000 0.000 0.000; Cl -1.714 0.454 1.037; Cl 1.713 -0.454 -1.037"}}, {"species": "MeNH2", "name": "methylamine", "formula": "CH5N", "smiles": "CN", "spin": "singlet"}], "notes_on_the_results": {"doubts": ["The DFT code warned of NiCl2 in CCSD(T) (reference not lowest), so that method's value is less sure."]}, "run_times": ["search over shapes, conformers and spins, with the learned potential OrbMol-v2, 3 runs (3 to 10 atoms): 12 to 108 s each on 4 vCPUs (AMD EPYC, Intel Xeon).", "PBE0-D3(BJ) relaxations and vibrations, in the DFT code, 3 runs (3 to 10 atoms): 18 to 970 s each on 4 vCPUs (AMD EPYC).", "single points in four functionals, with PBE0's charges and bond orders, in the DFT code, 5 runs (3 to 10 atoms): 11 to 420 s each on 4 vCPUs (AMD EPYC).", "CCSD(T) in a triple-zeta basis, and MP2 in a quadruple-zeta one, in the DFT code (10 atoms): 546 s on 16 vCPUs (AMD EPYC).", "CCSD(T) in a triple-zeta basis, and MP2 in a quadruple-zeta one, in the DFT code, 3 runs (3 to 7 atoms): 5 to 153 s each on 4 vCPUs (AMD EPYC, Intel Xeon).", "PBE0-D3(BJ) single points of the two unrelaxed fragments, in the DFT code (3 atoms): 19 s on 4 vCPUs (AMD EPYC)."]}